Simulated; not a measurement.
{"formula": "Ag2MgSiSe4", "space_group": "I-42m", "property": "phonon spectrum", "method": {"name": "harmonic phonons by finite displacements in r²SCAN+rVV10", "program": "The DFT code for the forces and phonopy 4.13 for the interpolation, with our own scripts for the force constants and sums", "known_error": "In our tests of r²SCAN on insulators without moments, the highest optical frequency at Γ, without any longitudinal shift, was typically 1.3% from the measured one (91 crystals) and the entropy at 298 K 1.2% (62), with nine in ten within about 6 and 4%, but one soft polar mode was 30% too low."}, "notes": ["The force constants are from frozen waves at 4 distinct wavevectors, on a superlattice that is at least 11 Å across.", "The LO–TO splitting is from Born charges and ε∞ found by perturbation theory with r²SCAN.", "The optical frequencies at Γ are without the shift of the longitudinal modes.", "The sums over the modes are given whether or not the crystal survives to each temperature, and leave out anharmonicity and thermal expansion.", "An instability between the calculated wavevectors could be missed, as could a weak one to a uniform strain.", "The Debye temperature is that of a Debye spectrum with the same mean frequency, and can lie far from the usual one, which rests on the sound waves.", "The dispersion's lines are in the reciprocal axes of the conventional cell, and run from Γ up to the wave that doubles the primitive cell. A point with * is interpolated, which is least sure for the lowest branches, and can make a real mode imaginary. At ζ = 0 the longitudinal modes have their shift for that direction.", "Wavevectors q are in the reciprocal axes of the conventional cell.", "The remaining notes are on the crystal's structure and ground state.", "r²SCAN+rVV10 puts Cu's and Ag's filled d levels too high, so such a compound's gap is typically 0.6 to 1.1 eV too narrow, and can close."], "values": {"has_imaginary_modes": false, "highest_frequency_cm-1": 437, "optical_frequencies_at_gamma_cm-1": [35, 35, 43, 59, 59, 112, 135, 142, 142, 150, 168, 170, 170, 193, 221, 261, 261, 264, 388, 388, 415], "highest_longitudinal_frequency_at_gamma_cm-1": 437, "frequencies_at_zone_boundary_cm-1": {"q = (0, 0, 1)": [18, 25, 25, 39, 39, 64, 64, 90, 95, 116, 142, 142, 167, 167, 171, 175, 178, 221, 262, 262, 263, 395, 395, 437], "q = (1/2, 0, 1/2)": [21, 26, 34, 41, 55, 56, 78, 116, 120, 126, 128, 138, 149, 165, 167, 178, 180, 212, 249, 270, 284, 398, 399, 410], "q = (1/2, 1/2, 0)": [22, 31, 39, 41, 49, 53, 59, 65, 119, 133, 135, 144, 152, 157, 178, 180, 189, 218, 263, 263, 271, 399, 412, 414]}, "dispersion_cm-1": {"(ζ, 0, 0)": {"ζ = 0": [0, 0, 0, 35, 35, 43, 59, 59, 112, 135, 142, 147, 150, 168, 170, 171, 193, 221, 261, 264, 284, 388, 406, 415], "ζ = 1/4*": [19, 25, 37, 39, 40, 55, 65, 69, 113, 131, 144, 149, 150, 155, 172, 176, 189, 217, 254, 268, 286, 393, 405, 408], "ζ = 1/2*": [20, 27, 36, 43, 48, 61, 76, 115, 119, 128, 129, 138, 152, 156, 174, 177, 178, 212, 249, 270, 285, 399, 403, 405], "ζ = 3/4*": [17, 25, 31, 45, 46, 67, 71, 98, 106, 118, 142, 144, 160, 165, 168, 174, 180, 214, 255, 268, 274, 397, 399, 422], "ζ = 1": [18, 25, 25, 39, 39, 64, 64, 90, 95, 116, 142, 142, 167, 167, 171, 175, 178, 221, 262, 262, 263, 395, 395, 437]}, "(ζ, ζ, 0)": {"ζ = 0": [0, 0, 0, 35, 35, 43, 59, 59, 112, 135, 142, 147, 150, 168, 170, 171, 193, 221, 261, 264, 284, 388, 406, 415], "ζ = 1/8*": [15, 23, 31, 37, 41, 46, 58, 65, 112, 133, 143, 148, 150, 161, 169, 176, 191, 219, 260, 262, 286, 391, 405, 412], "ζ = 1/4*": [24, 36, 39, 42, 43, 52, 57, 83, 117, 131, 137, 145, 148, 160, 166, 182, 186, 216, 258, 263, 284, 400, 403, 408], "ζ = 3/8*": [25, 31, 41, 42, 49, 57, 58, 74, 119, 131, 134, 145, 150, 161, 171, 182, 187, 217, 262, 263, 275, 401, 408, 411], "ζ = 1/2": [22, 31, 39, 41, 49, 53, 59, 65, 119, 133, 135, 144, 152, 157, 178, 180, 189, 218, 263, 263, 271, 399, 412, 414]}, "(0, 0, ζ)": {"ζ = 0": [0, 0, 0, 35, 35, 43, 59, 59, 112, 142, 142, 142, 150, 168, 170, 170, 193, 221, 261, 261, 266, 388, 388, 437], "ζ = 1/4*": [11, 11, 27, 36, 36, 40, 59, 59, 111, 139, 142, 142, 152, 169, 170, 170, 192, 221, 262, 262, 265, 389, 389, 437], "ζ = 1/2*": [19, 19, 32, 38, 38, 52, 60, 60, 107, 132, 143, 143, 158, 169, 169, 172, 188, 221, 262, 262, 264, 392, 392, 437], "ζ = 3/4*": [23, 23, 23, 39, 39, 62, 62, 75, 102, 122, 142, 142, 166, 168, 168, 174, 183, 221, 262, 262, 264, 394, 394, 437], "ζ = 1": [18, 25, 25, 39, 39, 64, 64, 90, 95, 116, 142, 142, 167, 167, 171, 175, 178, 221, 262, 262, 263, 395, 395, 437]}}, "density_of_states": {"bin_width_cm-1": 25, "percent_of_modes": [5, 14, 10, 3, 5, 13, 12, 8, 4, 0, 9, 3, 0, 0, 0, 5, 7, 0]}, "mean_frequency_cm-1": 166, "mean_frequency_by_element_cm-1": {"Ag": 74, "Mg": 229, "Si": 354, "Se": 149}, "debye_temperature_of_the_mean_frequency_K": 318, "widest_gap_cm-1": 102, "branch_groups": [{"branches": 17, "range_cm-1": [0, 193], "kinetic_energy_percent": {"Se": 58, "Ag": 35}}, {"branches": 1, "range_cm-1": [211, 221], "kinetic_energy_percent": {"Se": 93}}, {"branches": 3, "range_cm-1": [249, 286], "kinetic_energy_percent": {"Mg": 75, "Se": 24}}, {"branches": 3, "range_cm-1": [388, 437], "kinetic_energy_percent": {"Si": 83, "Se": 16}}], "zero_point_energy_meV_per_atom": 30.9, "vibrational_free_energy_meV_per_atom": {"50 K": 29, "100 K": 23, "200 K": -2, "298 K": -37, "600 K": -188, "1000 K": -448}, "vibrational_entropy_J_per_K_mol_atoms": {"50 K": 8.0, "100 K": 16.9, "200 K": 30.0, "298 K": 39.0, "600 K": 55.7, "1000 K": 68.3}, "isochoric_heat_capacity_J_per_K_mol_atoms": {"50 K": 9.6, "100 K": 16.1, "200 K": 21.5, "298 K": 23.2, "600 K": 24.5, "1000 K": 24.8}, "isochoric_specific_heat_at_298_K_J_per_g_K": 0.317, "mean_on_site_force_constant_N_per_m": {"Ag": 54, "Mg": 84, "Si": 229, "Se": 134}, "rms_displacement_along_one_axis_at_298_K_Å": {"Ag": 0.208, "Mg": 0.146, "Si": 0.11, "Se": 0.141}, "rms_displacement_along_one_axis_at_0_K_Å": {"Ag": 0.058, "Mg": 0.065, "Si": 0.05, "Se": 0.048}, "rms_displacement_by_axis_at_298_K_Å": {"Ag": {"c": 0.184, "perpendicular to c": 0.219}, "Mg": {"c": 0.163, "perpendicular to c": 0.137}, "Si": {"c": 0.112, "perpendicular to c": 0.11}, "Se": {"c": 0.134, "perpendicular to c": 0.145}}}, "structure": {"cell": {"a": 5.743, "c": 12.034}, "sites": [["Ag", "4d", 0, 0.5, 0.25], ["Mg", "2a", 0, 0, 0], ["Si", "2b", 0, 0, 0.5], ["Se", "8i", 0.2267, 0.2267, 0.3874]], "relaxed_in": "r²SCAN+rVV10", "starting_structure": "a calculated one, made by putting other elements into a structure from the Materials Project or the Crystallography Open Database and relaxing it with the learned potential PET-OMat"}, "ground_state": {"method": "r²SCAN+rVV10", "program": "dft", "energy_above_hull_meV_per_atom": 55, "magnetic_order": "none"}, "notes_on_the_results": {"notes": ["The zone's boundary is listed only where a wave doubles the cell. The softest mode there has 68% of its kinetic energy on Ag and 32% on Se. Ag moves furthest."]}, "run_times": {"this_property": ["r²SCAN+rVV10 single point, 11 runs (8 atoms, 128 k-points): 28 to 66 s each on 4 vCPUs, summing to 7.9 min.", "r²SCAN+rVV10 single point, 24 runs (16 atoms, 64 k-points): 11 to 39 s each on 16 vCPUs (AMD EPYC), summing to 8.2 min.", "r²SCAN DFPT permittivity and Born charges with their ground state (8 atoms, 147 k-points, further k-points of its own for the field's response): 32 s on 16 vCPUs (AMD EPYC).", "phonopy, phonon spectrum and thermal properties from given force constants (8 atoms): 3 s on 4 vCPUs (AMD EPYC).", "phonopy, phonon density of states from given force constants (8 atoms): 2 s on 4 vCPUs (AMD EPYC).", "phonopy, phonon dispersion from given force constants (8 atoms): 2 s on 4 vCPUs (AMD EPYC).", "Together these used 2.9 vCPU-hours."]}}